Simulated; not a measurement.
{"formula": "Pt6AgSb", "space_group": "Fm-3m", "property": "electric field gradients and quadrupole couplings", "method": {"name": "r²SCAN", "program": "dft", "known_error": "These runs use's own PAW data, which differ from the ground state's."}, "notes": ["The gradients are for atoms at rest. Vzz is the tensor's principal value of largest size.", "Spin–orbit coupling is left out, which can move the gradients at and beside Pt and Sb. In our tests it moved some heavy elements' by next to nothing, and Bi's in Bi₂Se₃ by over half.", "We haven't compared a gradient at Pt with measurement, so the known error doesn't cover it."], "structure": {"cell": {"a": 8.011}, "sites": [["Pt", "24d", 0, 0.25, 0.25], ["Ag", "4a", 0, 0, 0], ["Sb", "4b", 0.5, 0.5, 0.5]], "relaxed_in": "r²SCAN", "starting_structure": "a calculated one, made by putting other elements into a structure from the Materials Project or the Crystallography Open Database and relaxing it with the learned potential PET-OMat"}, "values": {"sites": {"Pt": {"Vzz_1e21_V_per_m2": 20.2, "asymmetry": 0.01, "Vzz_axis": "along ⟨110⟩ (towards a neighbouring Sb)"}, "Ag": {"Vzz_1e21_V_per_m2": 0.0}, "Sb": {"Vzz_1e21_V_per_m2": 0.0}}}, "ground_state": {"method": "r²SCAN", "program": "dft", "energy_above_hull_meV_per_atom": 32, "magnetic_order": "none"}, "notes_on_the_results": {"notes": ["Among the atoms of Pt, Vzz lies along 6 different directions.", "By Löwdin's projections in the DFT code, Pt's d orbitals hold 9.06 electrons, and dxy + dx²−y² − (dxz + dyz)/2 − dz² is +0.08, with z along the axis of Vzz. These counts move charge from anions to cations, so they compare only between sites with like neighbours, and to about 0.03 electron. A positive imbalance makes Vzz more positive, but uneven p orbitals, which aren't counted, often outweigh it.", "The gradient at Pt is what is left of large parts that cancel."]}, "run_times": {"this_property": ["r²SCAN single point with electric field gradients (8 atoms, 15×15×15 k-mesh): 54 s on 4 vCPUs (Intel Xeon).", "r²SCAN single point with electric field gradients on a coarser k-mesh as a check (8 atoms, 11×11×11 k-mesh): 23 s on 4 vCPUs (Intel Xeon).", "r²SCAN single point (8 atoms, 9×9×9 k-mesh): 8 s on 4 vCPUs (AMD EPYC).", "Together these used 5.7 vCPU-minutes."]}}